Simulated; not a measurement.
{"property": "migration barrier of a dopant or an impurity", "host": "C", "host_structure": "diamond-cubic", "guest": "La", "defect": "interstitial La", "charge": 3, "unpaired_electrons": 0, "choice_of_charge": "Only this charge was tried. It needn't be the stable one at a given Fermi level.", "definition": "The highest point of the lowest path that was found on which the guest can travel without end in at least one direction, counted from the defect's lowest form (a form is a relaxed local minimum), at a fixed charge and spin. As for diffusion in equilibrium, the path needn't pass through that form, though a guest that starts there has to get out of it first. The guest may take a host atom's site while that atom stays beside it (within 3.3 Å for the lowest form, unless the path has a lower one, and about 4.7 Å on the way, or 0.3 Å more in the larger cell). It leaves out the energy to form the defect, and any trapping at others.", "method": "Plane-wave PAW DFT in our DFT code, on the host's r²SCAN lattice, with the supercell fixed and all atoms free. Forms were relaxed from many starts and joined by climbing-image elastic bands, in r²SCAN at 420 eV, in 128 sites with one mean-value k-point. The search then went on from its low forms and hops in 432 sites with the Γ point. In all it took 368 relaxations and 446 bands in r²SCAN. r²SCAN's barrier is from single points on the deciding structures, at 520 eV with one mean-value k-point. HSE06's adds to each of those the change from r²SCAN to HSE06 in the 128-site cell, where both relaxed the forms and the bands. HSE06 had no search of its own. The barrier has no spin polarisation. Single points at 420 eV, with the searches' k-points, then tested the lowest form and the highest saddle against r²SCAN's triplet and, if that lay under 2.5 eV above, against a start with opposite spins. Warnings about magnetism can come from those. A charged cell has a uniform background, and no correction, which would nearly cancel in a barrier. There is no zero-point, thermal, spin–orbit or added dispersion term.", "known_errors": "Against measured barriers of interstitials, r²SCAN missed 13 in covalent semiconductors, mostly silicon, by 0.11 eV on average (at worst 0.75 too low); 5 of H, Li and He in TiO₂, SnO₂ and In₂O₃ by 0.42 eV on average (at worst 1.15 too low); and 10 loosely measured ones, most in nitrides, by 0.43 eV on average (at worst 1.15 too low). HSE06 did about as well. None was of a halogen or in HfO₂, ZrO₂ or Al₂O₃, and a measured barrier can include trapping or be along a harder direction. The search can miss a lower form or path. A second one, with other random starts and twice the effort, moved 3 of 97 barriers by over 0.1 eV. VASP, on the same structures, came within 0.02 eV of 18 r²SCAN barriers of closed-shell defects in hosts with a gap, on average, and 0.11 at worst.", "doubts": ["Some of these results are doubtful; see the notes after them."], "migration_barrier_eV": {"r2SCAN": 3.01, "HSE06": 2.8}, "r2SCAN_barrier_is_for_travel": "in all three dimensions", "directions": {"about": "These are r²SCAN's as relaxed, and those by extent count from form A. Directions and planes are in the conventional cell, and stand for their equivalents, which together may span more dimensions than one path does. All but the lowest had a lighter search, and so are upper bounds.", "r2SCAN_barriers_by_extent_of_travel_eV": {"in all three dimensions": 2.94}, "if_it_never_rests_on_a_host_site": {"r2SCAN_barrier_eV": 2.91, "from_a_form_whose_r2SCAN_energy_is_eV": 0.85, "which_is": "La 0.7 Å from a site of C, with a displaced C atom 2.5 Å from it. Nearest to the guest are 9 C at 2.00 to 2.49 Å."}}, "path": {"about": "Structures and energies here are r²SCAN's as relaxed, before the final single points, and energies count from form A. A letter stands for all of a form's copies by symmetry, and a hop may be taken either way. Up to five of the lowest forms are listed, with those on the path. Other atoms than those named may lie well off their sites.", "forms": {"A": {"r2SCAN_energy_eV": 0.0, "is": "La on a site of C, with a displaced C atom 2.6 Å from it. Nearest to the guest are 5 C at 2.02 to 2.26 Å and 3 C at 2.51 Å."}, "B": {"r2SCAN_energy_eV": 0.2, "is": "La 0.3 Å from a site of C, with a displaced C atom 3.2 Å from it. Nearest to the guest are 3 C at 1.91 to 2.03 Å and 2 C at 2.25 to 2.36 Å."}, "C": {"r2SCAN_energy_eV": 0.34, "is": "La 0.3 Å from a site of C, with a displaced C atom 2.5 Å from it. Nearest to the guest are 5 C at 1.97 to 2.24 Å."}, "D": {"r2SCAN_energy_eV": 0.4, "is": "La 0.3 Å from a site of C, with a displaced C atom 2.3 Å from it. Nearest to the guest are 2 C at 1.95 to 2.04 Å and 7 C at 2.26 to 2.42 Å."}, "E": {"r2SCAN_energy_eV": 0.71, "is": "La on a site of C, with a displaced C atom 2.7 Å from it. Nearest to the guest are 6 C at 1.94 to 2.42 Å."}, "F": {"r2SCAN_energy_eV": 1.43, "is": "La 0.3 Å from a site of C, with a displaced C atom 2.1 Å from it. Nearest to the guest are 7 C at 1.96 to 2.44 Å."}, "G": {"r2SCAN_energy_eV": 1.61, "is": "La 0.4 Å from a site of C, with a displaced C atom 2.4 Å from it. Nearest to the guest are 5 C at 1.89 to 2.31 Å."}, "H": {"r2SCAN_energy_eV": 2.41, "is": "La between the sites, with a displaced C atom 2.2 Å from it. Nearest to the guest are 8 C at 1.91 to 2.35 Å."}}, "hops": [{"hop": 1, "between": ["C", "A"], "largest_moves": "C by 0.8 Å", "r2SCAN_energies_along_it_eV": [0.34, 0.77, 0.88, 0.23, 0.0]}, {"hop": 2, "between": ["C", "B"], "largest_moves": "La by 0.6 Å", "r2SCAN_energies_along_it_eV": [0.34, 0.52, 0.81, 0.53, 0.2]}, {"hop": 3, "between": ["G", "B"], "largest_moves": "C by 0.9 Å", "r2SCAN_energies_along_it_eV": [1.61, 1.79, 1.93, 1.07, 0.2]}, {"hop": 4, "between": ["F", "D"], "largest_moves": "C by 0.7 Å", "r2SCAN_energies_along_it_eV": [1.43, 1.76, 1.25, 0.62, 0.4]}, {"hop": 5, "between": ["D", "H"], "largest_moves": "C by 1.1 Å and La by 1.0 Å", "r2SCAN_energies_along_it_eV": [0.4, 1.5, 2.56, 2.94, 2.41], "is_the_highest": true}, {"hop": 6, "between": ["H", "H"], "largest_moves": "C by 0.7 Å and C by 0.7 Å", "r2SCAN_energies_along_it_eV": [2.41, 2.61, 2.92, 2.62, 2.41]}, {"hop": 7, "between": ["G", "G"], "largest_moves": "C by 1.6 Å", "r2SCAN_energies_along_it_eV": [1.61, 1.62, 2.63, 2.61, 1.55, 1.61]}], "a_sequence_of_hops_that_repeats": [1, 2, 3, 4, 5, 6, 5, 4, 7, 3, 2, 1], "at_the_highest_saddle": "Nearest to the guest are 11 C at 1.95 to 2.42 Å."}, "other_spins_with_energies_over_this_lowest_form": [{"unpaired_electrons": 2, "lowest_form_eV": {"r2SCAN": 0.09, "HSE06": 0.23}, "top_of_its_path_eV": {"r2SCAN": 3.25, "HSE06": 3.11}}], "r2SCAN_as_relaxed_by_sites_in_the_supercell_eV": {"128": 3.06, "432": 2.94, "128, for the larger cell's form and saddle": 3.03}, "structures": {"about": "The cells are the host's r²SCAN ones. The atoms are those within 4.5 Å of the guest, in Å from it, as r²SCAN relaxed them. The saddle needn't lie beside the lowest form.", "space_group": "Fd-3m (227)", "conventional_cell_ang": [[3.56, 0.0, 0.0], [0.0, 3.56, 0.0], [0.0, 0.0, 3.56]], "supercell_ang": [[0.0, 10.68, 10.68], [10.68, 0.0, 10.68], [10.68, 10.68, 0.0]], "lowest_form": ["La 0.00 0.00 0.00", "C -1.09 1.34 1.05", "C -1.09 -1.05 -1.34", "C 1.12 1.29 -1.29", "C 1.58 -1.48 -0.61", "C 1.58 0.61 1.48", "C -0.04 -1.77 1.77", "C -1.82 -1.71 -0.19", "C -1.82 0.19 1.71", "C 1.92 -0.67 1.61", "C 1.92 -1.61 0.67", "C -1.81 1.98 -0.11", "C -1.81 0.11 -1.98", "C -0.07 2.10 1.74", "C -0.07 -1.74 -2.10", "C 1.81 2.06 -0.23", "C 1.81 0.23 -2.06", "C -0.01 1.97 -1.97", "C -0.87 -2.56 0.73", "C -0.87 -0.74 2.56", "C -2.67 -0.73 0.73", "C 0.83 1.19 2.58", "C 0.83 -2.58 -1.19", "C 2.67 -0.67 -1.18", "C 2.67 1.18 0.67", "C -2.67 1.02 -1.02", "C 0.86 2.90 0.74", "C 0.86 -0.74 -2.90", "C -0.89 1.03 -2.84", "C -0.89 2.84 -1.03", "C 0.02 -3.43 -0.16", "C 0.02 0.16 3.43", "C 3.52 0.15 -0.15", "C -3.57 0.15 -0.15", "C -0.01 0.15 -3.75", "C -0.01 3.75 -0.15", "C 0.88 -2.62 2.62", "C -2.71 1.05 2.58", "C -2.71 -2.58 -1.05", "C 2.78 -0.97 2.67", "C 2.78 -2.67 0.97", "C -2.71 2.86 0.76", "C -2.71 -0.76 -2.86", "C -0.93 2.93 2.60", "C -0.93 -2.60 -2.93", "C 2.71 1.08 -2.91", "C 2.71 2.91 -1.08", "C 0.90 2.86 -2.86", "C -1.79 -3.44 1.65", "C -1.79 -1.65 3.44", "C -3.55 -1.63 1.63", "C 1.79 -3.52 1.74", "C 1.79 -1.74 3.52", "C -1.80 1.96 3.45", "C -1.80 -3.45 -1.96", "C 1.78 -3.45 -1.98", "C 1.78 1.98 3.45", "C 3.56 -1.63 -1.98", "C 3.56 1.98 1.63", "C -3.58 1.94 1.65", "C -3.58 -1.65 -1.94", "C -2.66 -2.53 2.53", "C 1.78 3.75 1.64", "C 1.78 -1.64 -3.75", "C 3.71 -1.77 1.78", "C -3.56 1.92 -1.92", "C 0.90 -4.33 0.75", "C 0.90 -0.75 4.33", "C -1.81 -1.66 -3.76", "C -1.81 3.76 1.66"], "highest_saddle": ["La 0.00 0.00 0.00", "C 1.52 -0.26 -1.20", "C -0.19 1.98 0.55", "C -1.88 -0.78 0.39", "C 0.40 -1.03 -1.92", "C -0.50 -1.92 -1.00", "C -1.47 0.00 1.67", "C 0.17 -0.95 2.05", "C -0.75 2.07 -0.86", "C 1.15 -1.84 0.95", "C 2.17 -0.97 -0.02", "C -1.23 1.41 1.54", "C -1.52 0.92 -1.68", "C 1.19 2.00 1.06", "C -2.49 0.04 -0.75", "C -0.58 0.00 -2.64", "C 0.28 -2.72 0.03", "C 2.00 0.89 1.82", "C 2.12 0.90 -1.81", "C 1.11 0.01 2.76", "C 2.93 0.01 0.91", "C 0.26 2.76 -1.75", "C -2.47 1.97 0.88", "C -2.55 -1.87 1.02", "C -1.71 2.90 -0.06", "C 1.15 1.80 -2.63", "C 2.06 2.74 0.05", "C -0.57 1.94 2.78", "C -0.66 -1.87 2.83", "C -3.35 0.96 0.08", "C 0.39 2.84 2.03", "C 1.24 -1.87 -2.74", "C -1.51 -2.69 -1.75", "C 2.94 1.79 -0.84", "C -1.55 -2.71 1.87", "C 3.01 -1.85 -0.87", "C 0.28 0.91 -3.52", "C -2.44 -0.19 2.76", "C -0.65 -3.57 0.94", "C 0.24 0.92 3.64", "C -3.31 -0.88 -1.70", "C -0.64 3.68 0.90", "C 2.04 -2.68 1.85", "C 2.09 -2.72 -1.76", "C 1.18 -3.60 -0.85", "C 1.16 3.62 -0.85", "C -1.51 -0.88 -3.50", "C 3.83 0.90 0.04", "C -2.40 -1.76 -2.60", "C -2.42 1.80 -2.61", "C 3.01 0.00 -2.70", "C -3.43 -0.99 1.91", "C -1.55 -0.98 3.70", "C 2.10 -0.90 -3.58", "C 2.03 -0.88 3.63", "C -3.34 -2.71 0.06", "C 3.81 -0.88 1.83", "C -4.23 0.01 0.98", "C 3.87 -0.90 -1.76", "C 2.92 -1.77 2.72", "C 2.92 1.79 2.72", "C -2.41 -3.56 -0.83", "C 0.28 -2.71 -3.56", "C -0.62 -3.58 -2.65"]}, "notes_on_the_results": {"doubts": ["In r²SCAN, with 2 unpaired electrons, a form that isn't compact lies up to 1.6 eV below the one that the barrier counts from. So the defect may change its spin, and rearrange or break up, before it travels."]}, "warnings_in_any_run_including_those_set_aside": {"cutoff_below_recommended": "The cutoff of 420 eV is below the recommended 500 eV.", "neb_end_point": "The first end point is at least 0.252 eV higher than another geometry on the same side of the energy maximum, so the barrier from this end point is underestimated.", "barrier_in_doubt": "The path is highest at an end point, so it has no barrier, to the accuracy of force_tolerance.", "changed_spin": "The magnetic moment of an atom or the cell changed by 0.2 Bohr magnetons between two SCF runs.", "lost_moment": "At the first end point and image 1: An atom or the cell lost its initial magnetic moment.", "changed_order": "The magnetic order differs from the initial order or from that of an earlier SCF run.", "neb_electronic_states": "The barrier may be based on energies from two different electronic states.", "gap_may_close": "The band gap may be spurious or overestimated because this calculation uses exact exchange with too few k-points.", "excitonic_instability": "At image 1: This calculation may have missed a lower-energy state that has a band gap or unpaired electrons."}, "run_times": ["a first look at one charge, with several r²SCAN relaxations side by side, in our DFT code (129 atoms): 139 s on 16 vCPUs (AMD EPYC).", "a stretch of the search, which is many r²SCAN relaxations and elastic bands, in our DFT code, 14 runs (129 to 433 atoms): 1,893 to 8,227 s each on 16 vCPUs (AMD EPYC, Intel Xeon).", "r²SCAN single point, in our DFT code, 6 runs (129 atoms): 9 to 20 s each on 16 vCPUs (AMD EPYC).", "r²SCAN single point, at the higher cutoff and on the finer mesh, in our DFT code, 9 runs (433 atoms): 72 to 356 s each on 16 vCPUs (AMD EPYC, Intel Xeon).", "relaxations in r²SCAN and then in HSE06, in our DFT code, 3 runs (129 atoms): 74 to 170 s each on 16 vCPUs (AMD EPYC).", "elastic bands in r²SCAN and then in HSE06, with their ends' relaxations, in our DFT code, 6 runs (129 atoms): 463 to 837 s each on 16 vCPUs (AMD EPYC).", "HSE06 single point, in our DFT code, 2 runs (129 atoms): 47 to 71 s each on 16 vCPUs (AMD EPYC).", "r²SCAN single points that test a closed shell against spin-polarised states, in our DFT code (433 atoms): 299 s on 16 vCPUs (AMD EPYC).", "r²SCAN and HSE06 single points that test a closed shell against spin-polarised states, in our DFT code, 2 runs (129 atoms): 260 to 320 s each on 16 vCPUs (AMD EPYC)."]}